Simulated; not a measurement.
{"formula": "Zn2SnS4", "space_group": "I-42m", "property": "lattice thermal conductivity", "of": {"temperature_K": 600}, "method": {"name": "the phonons' Boltzmann equation with three-phonon, four-phonon and isotope scattering, and wave-like tunnelling between branches, on forces from r²SCAN", "program": "The DFT code, phono3py 4.13 and FourPhonon 1.3, with our own scripts for the force constants", "known_error": "In our test of r²SCAN near 300 K on 44 crystals that are bonded in three dimensions, it lay typically 13% above single crystals' measured values and 50% above polycrystals', and one in ten was off by a factor of 2."}, "notes": ["The crystal is taken as perfectly ordered, and any mixing of its elements on one kind of site, as in a solid solution, would usually lower the conductivity, and greatly if their masses differ widely.", "The conductivity is a mean over directions, for the perfect lattice as it is at 0 K, whether or not that survives to this temperature.", "The force constants were fitted to the forces in 148 randomly displaced supercells, with Born charges found by perturbation theory with r²SCAN.", "The strongest bonds set the cubic forces' share, which says little of a loosely held atom.", "The carriers' medians are weighted by the heat that each mode carries, and that of the free path needn't be the product of the other two. These medians follow whichever modes still carry the heat, so more scattering can raise them.", "Branches are counted from the lowest at each wavevector.", "The phonons' mesh has 1,694 wavevectors, and a listed mode's share of the heat is that of all its equivalent wavevectors together. The modes nearest Γ also stand for the longer waves that the mesh misses, so their shares, and those of the lowest frequencies, depend on the mesh. The four-phonon rates are sampled at random, so the lifetime and share of a mode that is scattered mostly that way can be far off.", "Tunnelling between branches is in the conductivity, and is left out of the shares of the heat and of the medians.", "Wavevectors q are in the reciprocal axes of the conventional cell.", "The values leave out spin–orbit coupling.", "The remaining notes are on the crystal's structure and ground state.", "The gap in r²SCAN is typically 20 to 30% too narrow, by our tests."], "values": {"conductivity_W_per_m_K": 4.5, "conductivity_by_axis_W_per_m_K": {"a": 3.8, "b": 3.8, "c": 5.9}, "isotopically_pure_conductivity_W_per_m_K": 4.6, "conductivity_in_100_nm_grains_W_per_m_K": 2.6, "conductivity_by_axis_within_one_100_nm_grain_W_per_m_K": {"a": 2.2, "b": 2.2, "c": 3.4}, "frequency_below_which_heat_is_carried_in_100_nm_grains_cm-1": {"50%": 51, "90%": 92}, "percent_of_heat_by_the_lowest_three_branches_in_100_nm_grains": 85, "lattice_thermal_diffusivity_mm2_per_s": 2.5, "isochoric_heat_capacity_MJ_per_m3_K": 1.79, "heat_carriers": {"median_free_path_nm": 66, "median_speed_km_per_s": 2.4, "median_lifetime_ps": 26, "percent_of_heat_capacity_that_carries_half_the_heat": 0.78}, "frequency_below_which_heat_is_carried_cm-1": {"50%": 41, "90%": 80}, "percent_of_heat_by_frequency_cm-1": {"0 to 20": 15, "20 to 30": 15, "30 to 40": 18, "40 to 50": 18, "50 to 60": 12, "60 to 70": 8, "70 to 80": 4, "80 to 90": 3, "90 to 100": 2, "over 100": 4}, "percent_of_heat_by_branch": {"1": 32, "2": 27, "3": 32, "4": 2, "5": 3, "6": 1, "7 to 21": 3}, "modes_that_carry_the_most_heat": [{"branch": 3, "at": "q = (1/11, 0, 0)", "equivalent_wavevectors": 4, "frequency_cm-1": 21, "speed_km_per_s": 3.7, "lifetime_ps": 110, "percent_of_heat": 4.2}, {"branch": 3, "at": "q = (1/11, 0, 1/7)", "equivalent_wavevectors": 8, "frequency_cm-1": 32, "speed_km_per_s": 4.3, "lifetime_ps": 47, "percent_of_heat": 3.9}, {"branch": 3, "at": "q = (0, 0, 1/7)", "equivalent_wavevectors": 2, "frequency_cm-1": 19, "speed_km_per_s": 4.3, "lifetime_ps": 180, "percent_of_heat": 3.3}, {"branch": 1, "at": "q = (1/11, 0, 1/7)", "equivalent_wavevectors": 8, "frequency_cm-1": 14, "speed_km_per_s": 1.9, "lifetime_ps": 150, "percent_of_heat": 2.6}, {"branch": 2, "at": "q = (1/11, 0, 0)", "equivalent_wavevectors": 4, "frequency_cm-1": 16, "speed_km_per_s": 2.8, "lifetime_ps": 100, "percent_of_heat": 2.2}, {"branch": 3, "at": "q = (1/11, 1/11, 1/7)", "equivalent_wavevectors": 8, "frequency_cm-1": 42, "speed_km_per_s": 4.3, "lifetime_ps": 27, "percent_of_heat": 2.0}, {"branch": 1, "at": "q = (1/11, 0, 0)", "equivalent_wavevectors": 4, "frequency_cm-1": 15, "speed_km_per_s": 2.7, "lifetime_ps": 94, "percent_of_heat": 1.9}, {"branch": 3, "at": "q = (1/11, 0, 2/7)", "equivalent_wavevectors": 8, "frequency_cm-1": 46, "speed_km_per_s": 4.1, "lifetime_ps": 29, "percent_of_heat": 1.7}], "heat_capacity_weighted_anharmonic_linewidth_percent_of_frequency": 2.8, "cubic_forces_at_classical_thermal_displacements_percent_of_harmonic": 26, "four_phonon_percent_of_heat_carrying_phonons_scattering": 18, "tunnelling_percent_of_conductivity": 2}, "structure": {"cell": {"a": 5.428, "c": 10.711}, "sites": [["Zn", "4d", 0, 0.5, 0.25], ["Sn", "2a", 0, 0, 0], ["S", "8i", 0.2385, 0.2385, 0.3752]], "relaxed_in": "r²SCAN", "starting_structure": "a calculated one, made by putting other elements into a structure from the Materials Project or the Crystallography Open Database and relaxing it with the learned potential PET-OMat"}, "ground_state": {"method": "r²SCAN", "program": "dft", "energy_above_hull_meV_per_atom": 42, "magnetic_order": "none"}, "notes_on_the_results": {"notes": ["The conductivity would be 22% higher without four-phonon scattering, and unchanged in the relaxation-time approximation.", "Our own correction for the longest sound waves, which phono3py's mesh samples poorly, gives 11% of the conductivity.", "The grains' walls are taken to scatter every phonon. The conductivity in grains includes 0.11 W/(m K) of tunnelling, which was calculated again with the walls' scattering added to the modes' widths. The values by axis within one grain include tunnelling.", "By the fitted force constants, the lowest optical mode at Γ is 97 cm⁻¹, moving the atoms mostly perpendicular to c, with 43% of its kinetic energy on Zn, 31% on Sn and 26% on S; and the lowest mode of the waves that double the cell, at q = (1/2, 1/2, 0), is 49 cm⁻¹, with 43% of its kinetic energy on Sn, 33% on Zn and 24% on S. A mode can be low because its atoms are heavy, so these shares needn't show which atom is held most loosely.", "A separate calculation of its harmonic spectrum, by frozen waves, found no imaginary mode at its own wavevectors."]}, "run_times": {"this_property": ["Drawing of randomly displaced supercells: 1 s on 4 vCPUs (AMD EPYC).", "r²SCAN single point, 46 runs: from 7 s (35 atoms, 12 k-points) to 17 s (35 atoms, 24 k-points) on 16 vCPUs (AMD EPYC), summing to 6.7 min.", "r²SCAN single point, 106 runs: from 10 s (21 atoms, 9 k-points) to 27 s (35 atoms, 9 k-points) on 4 vCPUs (AMD EPYC), summing to 30 min.", "r²SCAN DFPT permittivity and Born charges with their ground state (7 atoms, 5×5×5 k-mesh, further k-points of its own for the field's response): 28 s on 4 vCPUs (Intel Xeon Platinum 8488C).", "phono3py and FourPhonon, phonon Boltzmann transport with three-phonon scattering and randomly sampled four-phonon processes, after a fit of force constants to given forces (7 atoms, 1,694 three-phonon q-points): 3.4 min on 16 vCPUs (AMD EPYC).", "Together these used 4.7 vCPU-hours."]}}